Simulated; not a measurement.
{"formula": "CuPdS4", "space_group": "P-1", "property": "orbital make-up of the electronic states", "method": {"name": "r²SCAN+rVV10, with Löwdin's projections of the states", "program": "our DFT code", "known_error": "In our tests on 61 crystals, our DFT code and VASP agreed within 0.05 eV on a centre and 1 point on a share nine times in ten, but another choice of orbitals often changes a share by 10 to 60% of itself, and typically moves a centre by 0.1 eV, or by 0.3 for an early metal's d and 0.7 for a metal's p."}, "notes": ["Our DFT code projects the states on free atoms' orbitals, made orthogonal by Löwdin's method, and our own script averages over energy, so counts and shares are approximate.", "A shell's centre is the mean energy of the middle 80% of its filled states, over all its element's atoms, and its marks are the means around their 10% and 90% points. Its count includes its share of the bonds, so a formally empty shell has one too.", "Energies are from the Fermi level, and states are counted down to −12 eV, or −17 for S 3p. A shell may have gaps between its marks, so its centre is a mean and needn't be a level. Weight in a distant band can pull a mark far out, and the centre too.", "Densities of states are of both spins, and are converged to about 5%, except beside narrow peaks and in dips. Those at the Fermi level are averaged over about 0.1 eV, so beside a steep edge they take in its tail.", "The rest of the states lies in shells that aren't named, such as most elements' outer s, or in no orbital, as between the atoms. Most metals' empty p shells aren't projected on, so their neighbours' counts and shares take in part of that weight."], "values": {"filled_shells": {"Cu 3d": {"electrons_per_atom": 9.6, "centre_eV": -2.95, "lower_mark_eV": -4.6, "upper_mark_eV": -1.7}, "Pd 4d": {"electrons_per_atom": 8.9, "centre_eV": -3.4, "lower_mark_eV": -6.1, "upper_mark_eV": -1.7}, "S 3p": {"electrons_per_atom": 4.3, "centre_eV": -4.63, "lower_mark_eV": -8.1, "upper_mark_eV": -1.3}}, "states_at_the_fermi_level_per_eV_per_atom": 0.34, "mean_states_per_eV_per_atom_in_ranges_from_the_fermi_level": {"−1.5 to 0 eV": 0.41, "−0.3 to 0 eV": 0.33, "0 to 0.3 eV": 0.31, "0 to 1.5 eV": 0.32}, "shares_at_the_fermi_level_percent": {"S 3p": 64, "Cu 3d": 21, "Pd 4d": 9, "the rest": 6}, "states_at_the_fermi_level_per_eV_per_atom_of_its_element": {"Cu 3d": 0.43, "Pd 4d": 0.18, "S 3p": 0.32}}, "structure": {"cell": {"a": 4.903, "b": 5.554, "c": 8.702, "alpha": 90.69, "beta": 103.97, "gamma": 91.63}, "sites": [["Cu", "2i", 0.1303, 0.5125, 0.7107], ["Pd", "1a", 0, 0, 0], ["Pd", "1f", 0.5, 0, 0.5], ["S", "2i", 0.0228, 0.1128, 0.7455], ["S", "2i", 0.1008, 0.3956, 0.0926], ["S", "2i", 0.3278, 0.3906, 0.5049], ["S", "2i", 0.3421, 0.8938, 0.7242]], "relaxed_in": "r²SCAN+rVV10", "starting_structure": "a calculated one from the Alexandria database"}, "ground_state": {"method": "r²SCAN+rVV10", "program": "our DFT code", "energy_above_hull_meV_per_atom": 70, "magnetic_order": "none"}, "notes_on_the_results": {"notes": ["Within 1.5 eV of the Fermi level the density of states, per eV and atom and averaged over about 0.1 eV, is highest (0.66) at −1.45 eV. Within 1.5 eV of the Fermi level it is lowest (0.18) at the upper end of that range.", "The remaining notes are on the crystal's structure and ground state.", "The crystal's relaxation began in space group C2/c with 12 atoms in the primitive cell, and didn't keep that symmetry."]}, "run_times": {"this_property": ["Our DFT code, r²SCAN+rVV10 single point with density of states (12 atoms, 280 k-points, 1,344-point k-mesh for the density of states): 2.9 min on 16 vCPUs (Intel Xeon)."]}}